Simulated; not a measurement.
{"formula": "Pb2CuNpO8", "space_group": "C2/m", "property": "refractive index and optical absorption", "method": {"name": "r²SCAN by independent particles, moved to HSE06's gap, without excitons, local fields, phonons or spin–orbit coupling", "program": "dft", "known_error": "We have no test on magnets, and in our tests on 54 other crystals with direct gaps over 1.2 eV, it missed the refractive index measured below the gap by 3% on average."}, "notes": ["Spin–orbit coupling, which is left out, splits a partly filled f shell, and may change the gap and this spectrum markedly.", "The onsets share the error of HSE06's gap. We have no test on such magnets, and in our tests on four magnetic dioxides of actinides HSE06 missed the measured gap by 0.3 eV on average.", "The remaining notes are on the crystal's structure and ground state.", "A partly filled 5f shell has several states in r²SCAN, and a calculation can end in one that is up to 0.1 eV per atom above the lowest, with another gap and another ranking of the magnetic orders.", "The ground state's moments on neptunium are the spins alone, without the orbital moments that spin–orbit coupling brings. The real moments on neptunium, and their order, may be quite different, or they may vanish.", "r²SCAN puts the filled 5f levels of neptunium too high and the empty ones too low, so the real gap may be much wider than r²SCAN's, as it was by 1.5 to 2 eV in our tests of three dioxides.", "r²SCAN can choose the wrong magnetic order, or give one to a crystal that really has none."], "caution": "Some of these results are doubtful; see the notes after them.", "values": {"refractive_index_at_long_wavelengths": 2.46, "electronic_permittivity": 6.08, "refractive_index_at_589_nm": 3.06, "refractive_index_at_589_nm_by_polarisation": {"at 3° from a": 2.41, "perpendicular to the ab plane": 2.65, "along b": 3.91}, "birefringence_at_long_wavelengths": 0.478, "birefringence_at_589_nm": 1.506, "abbe_number": null, "onset_of_direct_absorption_at_1_per_μm_eV": 2.18, "onset_above_band_gap_eV": 0.08, "onset_of_direct_absorption_at_10_per_μm_eV": 2.27, "direct_absorption_at_589_nm_per_μm": 0, "efficiency_of_an_ideal_solar_cell_0.5_μm_thick_by_direct_absorption_percent": 18.1}, "structure": {"cell": {"a": 7.194, "b": 6.963, "c": 6.575, "beta": 96.07}, "sites": [["Pb", "4i", 0.4678, 0, 0.2372], ["Cu", "2a", 0, 0, 0], ["Np", "2c", 0, 0, 0.5], ["O", "4g", 0, 0.2925, 0], ["O", "4h", 0, 0.3084, 0.5], ["O", "4i", 0.1678, 0, 0.2425], ["O", "4i", 0.2045, 0, 0.7032]], "relaxed_in": "r²SCAN", "starting_structure": "a calculated one from the Alexandria database"}, "ground_state": {"method": "r²SCAN", "program": "dft", "energy_above_hull_meV_per_atom": 63, "magnetic_order": "antiferromagnetic"}, "notes_on_the_results": {"notes": ["Every transition is moved up by 1.31 eV, which makes the least direct gap 2.17 eV, as in HSE06. The band gap in HSE06 is 2.10 eV, and without phonons nothing is absorbed between the two.", "The transition across r²SCAN's least direct gap is forbidden or nearly so: its Kane energy 2|p|²/m is under 0.01 eV. No transition at that point up to 3.0 eV higher has a mean Kane energy of 1 eV. But absorption is strong just above that gap, so the transition across the least direct gap doesn't describe the edge.", "Some polarisation reaches 1 per μm at 2.17 eV, and at 2.39 eV all of them do, a spread of 0.22 eV. The first polarisation lies at 17° from b and the last nearly perpendicular to the ab plane, 89° apart.", "Up to 9 eV, the mean ε₂, smoothed by 0.1 eV, has peaks of 6.7 at 2.4 eV and 5.1 at 5.3 eV.", "The mean index doesn't rise from 656 nm to 486, where it is 2.79 and 2.21, so it has no Abbe number.", "Sunlight (AM1.5G) offers 12.5 mA/cm² above the band gap of 2.10 eV, of which a film 500 nm thick on a mirror, with no reflection at its front, absorbs 10.9 by direct transitions. With only the radiative loss of a perfect absorber with that gap, a film's efficiency would be 18.1%. That is as uncertain as the absorption near the edge.", "The shift exceeds the gap that it corrects, so the strength of the absorption near the edge is uncertain. Where that absorption is strong, the index is uncertain too, even at long wavelengths. In a magnet one shift for all transitions is crude, and those within an ion's own shell, which colour many such crystals, are missing. With Pb and Np, spin–orbit coupling could lower the edge by anything from almost nothing to about 1.2 eV, and no value from this spectrum is corrected for that. If p, d or f levels of Pb and Np form a band edge, spin–orbit coupling mixes them, which can brighten a weak or forbidden transition, though not one that parity forbids, and can shrink the spread between polarisations. r²SCAN misplaces the f levels of Np, so the transitions from or to them are unreliable."]}, "run_times": {"this_property": ["HSE06 single point with band energies, 2 runs (24 atoms, 24 k-points, bands at 8 k-points, spin-polarised): 9.9 to 14 min each on 16 vCPUs (Intel Xeon).", "PBEsol+U single point, 2 runs (24 atoms, 12 k-points, spin-polarised): 27 to 74 s each on 4 vCPUs (Intel Xeon).", "PBEsol+U single point (24 atoms, 12 k-points, spin-polarised): 32 s on 16 vCPUs (AMD EPYC).", "PBEsol+U search for the lowest filling of the orbitals (24 atoms, 12 k-points, spin-polarised, light settings): 1.9 min on 4 vCPUs (Intel Xeon).", "r²SCAN single point with independent-particle optics, 2 runs (24 atoms, 120 k-points, spin-polarised): 2.1 min (1 k-point for the optics, 55 empty bands) and 47 min (95 empty bands, k·p interpolation between the k-points) on 16 vCPUs (Intel Xeon).", "Together these used 20 vCPU-hours."]}}